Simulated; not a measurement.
{"formula": "NiSnF4", "space_group": "C2", "property": "electric field gradients and quadrupole couplings", "method": {"name": "r²SCAN+U+rVV10 (U = 2.4 eV on Ni)", "program": "our DFT code", "known_error": "In our tests on 74 crystals, none a known magnet or with a U, 83 quadrupole couplings lay typically 10% from the measured ones, but small ones can be far off, and in four salts with nearly degenerate d orbitals Fe's Mössbauer splittings were mostly 1.6 to 3 times too large."}, "notes": ["The gradients are for atoms at rest. Vzz is the tensor's principal value of largest size. A coupling is the size of eQVzz/h, for the isotope's tabulated quadrupole moment Q (Stone, IAEA, INDC(NDS)-0833, 2021). A site's number counts its element's sites in the structure's order.", "Spin–orbit coupling is left out, which can move the gradients at and beside Sn. In our tests it moved some heavy elements' by next to nothing, and Bi's in Bi₂Se₃ by over half.", "The gradients are those of the magnetic state, whose order, uneven filling of the orbitals or slight distortion can give a site a gradient or an asymmetry that the structure's symmetry forbids. Where it makes a site's atoms differ, the largest is given. An NQR line leaves out the hyperfine field of that order, which would split it.", "The remaining notes are on the crystal's structure and ground state.", "In our tests on five chlorides and bromides, the gap in r²SCAN with a U was up to 1.5 eV too narrow. We have tested no fluoride, whose gap may be several eV too narrow.", "r²SCAN+U+rVV10 can choose the wrong magnetic order, or give one to a crystal that really has none."], "caution": "Some of these results are doubtful; see the notes after them.", "structure": {"cell": {"a": 13.128, "b": 5.446, "c": 4.887, "beta": 109.1}, "sites": [["Ni", "2a", 0, 0, 0], ["Ni", "2b", 0, 0.4713, 0.5], ["Sn", "4c", 0.2127, 0.6195, 0.237], ["F", "4c", 0.057, 0.7301, 0.2949], ["F", "4c", 0.0661, 0.2432, 0.2983], ["F", "4c", 0.1403, 0.455, 0.8318], ["F", "4c", 0.1515, 0.9372, 0.9743]], "relaxed_in": "r²SCAN+U+rVV10 (U = 2.4 eV on Ni)", "starting_structure": "a calculated one from the Alexandria database"}, "values": {"sites": {"Ni1": {"Vzz_1e21_V_per_m2": 4.25, "asymmetry": 0.15, "Vzz_axis": "towards a neighbouring F", "isotope": "61Ni", "quadrupole_coupling_size_MHz": 16.6, "highest_NQR_line_MHz": 8.35}, "Ni2": {"Vzz_1e21_V_per_m2": 2.4, "asymmetry": 0.1, "Vzz_axis": "towards a neighbouring F", "isotope": "61Ni", "quadrupole_coupling_size_MHz": 9.41, "highest_NQR_line_MHz": 4.71}, "Sn": {"Vzz_1e21_V_per_m2": -20.5, "asymmetry": 0.48}, "F1": {"Vzz_1e21_V_per_m2": -7.53, "asymmetry": 0.49}, "F2": {"Vzz_1e21_V_per_m2": 8.11, "asymmetry": 0.76}, "F3": {"Vzz_1e21_V_per_m2": 8.86, "asymmetry": 0.55}, "F4": {"Vzz_1e21_V_per_m2": -7.44, "asymmetry": 0.61}}}, "ground_state": {"method": "r²SCAN+U+rVV10", "program": "our DFT code", "energy_above_hull_meV_per_atom": 47, "magnetic_order": "ferrimagnetic"}, "notes_on_the_results": {"notes": ["By Löwdin's projections, Ni1's d orbitals hold 8.18 electrons, and dxy + dx²−y² − (dxz + dyz)/2 − dz² is +0.02, with z along the axis of Vzz; Ni2's d orbitals hold 8.19 electrons, and dxy + dx²−y² − (dxz + dyz)/2 − dz² is +0.01, with z along the axis of Vzz. These counts move charge from anions to cations, so they compare only between sites with like neighbours, and to about 0.03 electron. A positive imbalance makes Vzz more positive, but uneven p orbitals, which aren't counted, often outweigh it.", "The gradient at Ni1 and Ni2 is less sure than the known error says. In our repeats of gradients over 0.3 × 10²¹ V/m² that passed our other checks, our DFT code's and VASP's sizes differed by over a quarter at 17 of 48 sites of Ni and 12 of 44 of Ir, against 4% of all others.", "The remaining notes are on the crystal's structure and ground state.", "Another structure of this formula, one from Alexandria in space group P-1, lies 31 meV per atom below the crystal.", "Its opposed Ni moments are equal, as in an antiferromagnet, and it counts as ferrimagnetic only because no symmetry relates their sites."]}, "run_times": {"this_property": ["Our DFT code, r²SCAN+U+rVV10 single point with electric field gradients (12 atoms, 240 k-points, spin-polarised): 97 s on 16 vCPUs (AMD EPYC).", "Our DFT code, r²SCAN+U+rVV10 single point (12 atoms, 240 k-points, spin-polarised): 54 s on 16 vCPUs (AMD EPYC).", "Together these used 40 vCPU-minutes."]}}